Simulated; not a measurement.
{"formula": "Ti2CuGa2", "space_group": "P4/mbm", "property": "electric field gradients and quadrupole couplings", "method": {"name": "r²SCAN", "program": "dft", "known_error": "In our tests on 74 crystals, 83 quadrupole couplings of various elements lay typically 10% from the measured ones, and within 25% four times in five, though small ones can be far off."}, "notes": ["The gradients are for atoms at rest. Vzz is the tensor's principal value of largest size. A coupling is the size of eQVzz/h, for the isotope's tabulated quadrupole moment Q (Stone, IAEA, INDC(NDS)-0833, 2021)."], "caution": "Some of these results are doubtful; see the notes after them.", "structure": {"cell": {"a": 6.211, "c": 3.958}, "sites": [["Ti", "4g", 0.1638, 0.6638, 0], ["Cu", "2b", 0, 0, 0.5], ["Ga", "4h", 0.3593, 0.8593, 0.5]], "relaxed_in": "r²SCAN", "starting_structure": "a calculated one from the Alexandria database"}, "values": {"sites": {"Ti": {"Vzz_1e21_V_per_m2": -3.61, "asymmetry": 0.27, "isotope": "49Ti", "quadrupole_coupling_size_MHz": 21.5, "highest_NQR_line_MHz": 4.58}, "Cu": {"Vzz_1e21_V_per_m2": -1.91, "asymmetry": 0.0, "Vzz_axis": "along c", "isotope": "63Cu", "quadrupole_coupling_size_MHz": 10.2, "highest_NQR_line_MHz": 5.09}, "Ga": {"Vzz_1e21_V_per_m2": -5.51, "asymmetry": 0.08, "isotope": "69Ga", "quadrupole_coupling_size_MHz": 22.8, "highest_NQR_line_MHz": 11.4}}}, "ground_state": {"method": "r²SCAN", "program": "dft", "energy_above_hull_meV_per_atom": 66, "magnetic_order": "none"}, "notes_on_the_results": {"notes": ["By Löwdin's projections, Cu's d orbitals hold 9.65 electrons, and dxy + dx²−y² − (dxz + dyz)/2 − dz² is −0.08, with z along the axis of Vzz. These counts move charge from anions to cations, so they compare only between sites with like neighbours, and to about 0.03 electron. A positive imbalance makes Vzz more positive, but uneven p orbitals, which aren't counted, often outweigh it.", "At Ti and Ga, a coarser mesh of k-points may change the gradient by up to a quarter, or by 0.04 × 10²¹ V/m² where it is small."]}, "run_times": {"this_property": ["r²SCAN single point with electric field gradients, 2 runs (10 atoms): 11 s (1,296 k-points) and 18 s (2,548 k-points) on 16 vCPUs (AMD EPYC).", "r²SCAN single point (10 atoms, 576 k-points): 33 s on 4 vCPUs (AMD EPYC).", "Together these used 9.9 vCPU-minutes."]}}